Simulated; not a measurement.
{"formula": "Zr3Co2Pd", "space_group": "P4/mmm", "property": "optical response and colour of a metal", "method": {"name": "r²SCAN", "program": "dft", "known_error": "In our tests on 21 metals, its reflectance near 633 nm missed the measured one by 4 percentage points in the median, but by 19 to 28 in copper, TiN and AuAl₂, and in an earlier test by 38 in VN."}, "notes": ["The spectrum is that of independent particles, without local fields or spin–orbit coupling. The free electrons' damping isn't calculated, but taken as 0.1 eV. The transitions between bands are smeared by 0.1 eV, and their lifetimes, which would smooth peaks and dips, are left out.", "A reflectance is a flat surface's at normal incidence, and the colour is that of its mirror reflection in daylight. They and ε are means over polarisations. The film is free-standing and has that mean ε, and the sunlight is AM1.5G. The sphere is far smaller than the wavelength, and a value for a range is a mean over photon energy. The dip is the lowest clear local minimum from 390 to 750 nm, and its place is only rough.", "These are the figures of the magnetic order that is given, and can change much with that order. The plasma energy and colour can be far off if the moments are false.", "The lowest plasmon is taken as the first energy at which ε₁ rises through zero with an ε₂ under 2, or under 5 if that zero is sharp. The strongest peak of energy loss can lie far higher. Over 8 eV ε₁ often grazes zero, so the plasmon can be many eV wide, and another zero could have counted. Its energy hasn't been tested against measurement.", "The remaining notes are on the crystal's structure and ground state.", "r²SCAN puts the magnetic metals Cr, Fe and Co too low in energy beside many of their compounds, so one that has been made can seem unstable, most of all where that element is among its competing phases.", "r²SCAN can give a metal moments that are too large, or that the real one lacks, and can choose the wrong order."], "values": {"unscreened_plasma_energy_of_free_electrons_eV": 3.91, "least_unscreened_plasma_energy_over_polarisations_eV": 2.45, "polarisation_of_plasmon_and_onset": "across c", "lowest_plasmon_eV": 13.38, "interband_onset_eV": null, "reflectance_percent": {"450 nm": 41, "550 nm": 48, "633 nm": 50, "650 nm": 50}, "permittivity_at_633_nm": {"ε1": 1.1, "ε2": 17}, "dip_in_reflectance": {"wavelength_nm": 450, "reflectance_percent": 41}, "interband_ε2": {"0.5 eV": 72, "0.75 eV": 64, "1 eV": 37, "1.25 eV": 23, "1.5 eV": 17, "2 eV": 17, "3 eV": 16, "5 eV": 12}, "colour_CIELAB": {"L*": 75, "a*": -1, "b*": 5, "C*": 5}, "sunlight_absorbed_by_an_opaque_piece_percent": 43, "daylight_through_a_10_nm_film_percent": 28, "width_of_hyperbolic_range_eV": 0.0, "absorption_of_a_small_sphere_in_water_um2_per_um3": {"400 to 700 nm": 15, "700 to 1350 nm": 6.5}, "mean_interband_ε2_from_800_to_2500_nm": 41}, "structure": {"cell": {"a": 3.208, "c": 10.03}, "sites": [["Zr", "1a", 0, 0, 0], ["Zr", "2g", 0, 0, 0.321], ["Co", "2h", 0.5, 0.5, 0.1604], ["Pd", "1d", 0.5, 0.5, 0.5]], "relaxed_in": "r²SCAN", "starting_structure": "a calculated one from the Alexandria database"}, "ground_state": {"method": "r²SCAN", "program": "dft", "energy_above_hull_meV_per_atom": 32, "magnetic_order": "antiferromagnetic"}, "notes_on_the_results": {"notes": ["The free electrons' plasma energy is 3.91 eV (4.5 across c and 2.5 along c). The plasmon is given for light polarised across c, where the crystal conducts best. That polarisation's ε₁ first rises through zero at 1.53 eV, but with an ε₂ of 18 that is too damped to count as a plasmon. The lowest zero that is sharp, or has little loss, is the plasmon at 13.38 eV.", "For light polarised across c, the ε₂ of the transitions between bands is already over 1 at 0.3 eV, the lowest energy that is looked at, so no onset is given. A clear window, in which it stays under 1 just above the plasmon, is looked for only where the plasmon lies under 5 eV.", "Between 0.5 and 5 eV, a small sphere of it in water absorbs with its most prominent peak at 2.64 eV, where its cross-section for each volume is 19 μm² per μm³ and ε is 2.4 + 11i for the polarisation that absorbs most. By 5 eV that cross-section has risen further, to 44. The sphere's plasmon needs ε₁ near −3.5 and a small ε₂.", "From 2.07 eV to 2.50 eV, ε₁ is negative for one polarisation and positive for another, and that is the widest of several such stretches. But to count as hyperbolic it has to be larger in size than ε₂ in both, and no such range is 0.05 eV wide. Within that stretch it comes nearest at 2.40 eV, where ε is 3.0 + 16i across c and −0.76 + 14i along c."]}, "run_times": {"this_property": ["r²SCAN single point with independent-particle optics (6 atoms, 864 k-points, 432-point k-mesh for the optics, 107 bands, k·p interpolation between the k-points, spin-polarised): 2.9 min on 4 vCPUs (AMD EPYC)."]}}